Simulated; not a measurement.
{"formula": "Mg3Pd4Ga4", "space_group": "Immm", "property": "electric field gradients and quadrupole couplings", "method": {"name": "r²SCAN", "program": "our DFT code", "known_error": "In our tests on 74 crystals, 83 quadrupole couplings of various elements lay typically 10% from the measured ones, and within 25% four times in five, though small ones can be far off."}, "notes": ["The gradients are for atoms at rest. Vzz is the tensor's principal value of largest size. A coupling is the size of eQVzz/h, for the isotope's tabulated quadrupole moment Q (Stone, IAEA, INDC(NDS)-0833, 2021). A site's number counts its element's sites in the structure's order."], "caution": "Some of these results are doubtful; see the notes after them.", "values": {"sites": {"Mg1": {"Vzz_1e21_V_per_m2": 2.56, "asymmetry": 0.35, "isotope": "25Mg", "quadrupole_coupling_size_MHz": 12.3, "highest_NQR_line_MHz": 3.62}, "Mg2": {"Vzz_1e21_V_per_m2": 0.82, "asymmetry": 0.02, "isotope": "25Mg", "quadrupole_coupling_size_MHz": 3.95, "highest_NQR_line_MHz": 1.18}, "Pd1": {"Vzz_1e21_V_per_m2": 3.05, "asymmetry": 0.88, "isotope": "105Pd", "quadrupole_coupling_size_MHz": 48.6, "highest_NQR_line_MHz": 13.1}, "Pd2": {"Vzz_1e21_V_per_m2": 1.82, "asymmetry": 0.1, "isotope": "105Pd", "quadrupole_coupling_size_MHz": 29.1, "highest_NQR_line_MHz": 8.7}, "Ga": {"Vzz_1e21_V_per_m2": -9.02, "asymmetry": 0.25, "Vzz_axis": "at 26° to its shortest bond (to Pd)", "isotope": "69Ga", "quadrupole_coupling_size_MHz": 37.3, "highest_NQR_line_MHz": 18.8}}}, "structure": {"cell": {"a": 3.172, "b": 7.9, "c": 14.67}, "sites": [["Mg", "2a", 0, 0, 0], ["Mg", "4j", 0.5, 0, 0.3982], ["Pd", "4h", 0, 0.2121, 0.5], ["Pd", "4i", 0, 0, 0.2467], ["Ga", "8l", 0, 0.2991, 0.3354]], "relaxed_in": "r²SCAN", "starting_structure": "a calculated one from the Alexandria database"}, "ground_state": {"method": "r²SCAN", "program": "our DFT code", "energy_above_hull_meV_per_atom": 78, "magnetic_order": "none"}, "notes_on_the_results": {"notes": ["By Löwdin's projections, Ga's p orbital along the axis of Vzz holds 0.93 electrons, and the two across it 0.71 each on average. These counts move charge from anions to cations, so they compare only between sites with like neighbours, and to about 0.03 electron. In our tests such counts followed large changes of a gradient, but not always those of about 10%.", "The gradient at Pd1 and Pd2 is what is left of large parts that cancel. In our repeats of gradients over 0.3 × 10²¹ V/m² that passed our other checks, our DFT code's and VASP's sizes differed by over a quarter at 3 of 36 sites of Pd and 12 of 55 of Pt.", "At Mg1, Mg2, Pd1 and Pd2, a coarser mesh of k-points may change the gradient by up to a quarter, or by 0.04 × 10²¹ V/m² where it is small.", "Where the asymmetry is near 1, Vzz's sign and axis say little."]}, "run_times": {"this_property": ["Our DFT code, r²SCAN single point with electric field gradients, 2 runs (11 atoms): 9 s (540 k-points) and 17 s (1,080 k-points) on 16 vCPUs (AMD EPYC).", "Our DFT code, r²SCAN single point (11 atoms, 540 k-points): 15 s on 16 vCPUs (AMD EPYC).", "Together these used 11 vCPU-minutes."]}}